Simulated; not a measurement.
{"series": "Competing phases: rutile TiO₂ with n times 1 Sr for Ti and 2 F for O, in the lowest arrangement found, stress-free", "what_changes": "the share", "about": "These values are gathered from the members' own records, and the series may have further members that aren't given here. A pair of members is compared in the methods that have both. The methods disagree on it if two put it in opposite orders, each by more than any stated margin, and it's otherwise too close to tell if one is within that margin. Signs are counted likewise. A percentage is null where the mean size is within the margin. Agreement between methods doesn't show that they're right.", "quantities": [{"quantity": "the anatase phase's energy over the rutile one's, in meV per formula unit", "methods_and_checks": [{"for": ["n = 0"], "about": "DFT in VASP at 0 K, in small ordered cells, from structures that the learned potential PET-MAD proposed. Each functional has its own relaxations, but for HSE06, which is on the r²SCAN+rVV10 structures. Of the checks against measurements that bear on such cells, r²SCAN+rVV10 passed none and missed 1, as the members' records say. Every method here puts undoped anatase, brookite and α-PbO₂-type TiO₂ below rutile, though all three are measured to lie above it."}, {"for": ["n = 1 in 16 formula units, Ti₁₅SrO₃₀F₂", "n = 1 in 8 formula units, Ti₇SrO₁₄F₂"], "about": "DFT in VASP at 0 K, in small ordered cells, from structures that the learned potential PET-MAD proposed. Each functional has its own relaxations, but for HSE06, which is on the r²SCAN+rVV10 structures. Of the checks against measurements that bear on such cells, r²SCAN+rVV10 passed none and missed 1, as the members' records say. A doped cell is one arrangement in one shape of cell, either of which can decide the sign of a change. Every method here puts undoped anatase, brookite and α-PbO₂-type TiO₂ below rutile, though all three are measured to lie above it."}], "members": [{"member": "n = 0", "r²SCAN+rVV10": -4.3, "PBEsol": -62.8, "LDA": -34.6, "HSE06": -91.3}, {"member": "n = 1 in 16 formula units, Ti₁₅SrO₃₀F₂", "r²SCAN+rVV10": -60.6, "PBEsol": -116.7, "LDA": -86.4, "HSE06": -160.0}, {"member": "n = 1 in 8 formula units, Ti₇SrO₁₄F₂", "r²SCAN+rVV10": -116.0, "PBEsol": -127.4, "LDA": -130.5, "HSE06": -159.4}], "agreement": {"margin": 1.5, "all methods": {"on_each_member's_sign": {"agree": 3, "disagree": 0}, "on_each_pair's_order": {"agree": 2, "disagree": 0, "too_close_to_tell": 1}}, "PBEsol against r²SCAN+rVV10": {"on_each_member's_sign": {"agree": 3, "disagree": 0}, "on_each_pair's_order": {"agree": 3, "disagree": 0}, "mean_difference": -42.0, "mean_absolute_difference_as_percent_of_the_mean_size": 69.7, "mean_absolute_difference_in_changes_between_members_as_percent_of_their_mean_size": 42.2}, "LDA against r²SCAN+rVV10": {"on_each_member's_sign": {"agree": 3, "disagree": 0}, "on_each_pair's_order": {"agree": 3, "disagree": 0}, "mean_difference": -23.5, "mean_absolute_difference_as_percent_of_the_mean_size": 39.0, "mean_absolute_difference_in_changes_between_members_as_percent_of_their_mean_size": 14.1}, "HSE06 against r²SCAN+rVV10": {"on_each_member's_sign": {"agree": 3, "disagree": 0}, "on_each_pair's_order": {"agree": 2, "disagree": 0, "too_close_to_tell": 1}, "mean_difference": -76.6, "mean_absolute_difference_as_percent_of_the_mean_size": 127.0, "mean_absolute_difference_in_changes_between_members_as_percent_of_their_mean_size": 50.1}}}, {"quantity": "the α-PbO₂-type phase's energy over the rutile one's, in meV per formula unit", "methods_and_checks": [{"for": ["n = 0"], "about": "DFT in VASP at 0 K, in small ordered cells, from structures that the learned potential PET-MAD proposed. Each functional has its own relaxations, but for HSE06, which is on the r²SCAN+rVV10 structures. Of the checks against measurements that bear on such cells, r²SCAN+rVV10 passed none and missed 1, as the members' records say. Every method here puts undoped anatase, brookite and α-PbO₂-type TiO₂ below rutile, though all three are measured to lie above it."}, {"for": ["n = 1 in 16 formula units, Ti₁₅SrO₃₀F₂", "n = 1 in 8 formula units, Ti₇SrO₁₄F₂"], "about": "DFT in VASP at 0 K, in small ordered cells, from structures that the learned potential PET-MAD proposed. Each functional has its own relaxations, but for HSE06, which is on the r²SCAN+rVV10 structures. Of the checks against measurements that bear on such cells, r²SCAN+rVV10 passed none and missed 1, as the members' records say. A doped cell is one arrangement in one shape of cell, either of which can decide the sign of a change. Every method here puts undoped anatase, brookite and α-PbO₂-type TiO₂ below rutile, though all three are measured to lie above it."}], "members": [{"member": "n = 0", "r²SCAN+rVV10": -26.6, "PBEsol": -22.4, "LDA": -28.5, "HSE06": -6.2}, {"member": "n = 1 in 16 formula units, Ti₁₅SrO₃₀F₂", "note": "The α-PbO₂-type cell is partly rebuilt, since its framework has 2 bonds that the ideal phase lacks.", "r²SCAN+rVV10": -47.9, "PBEsol": -37.5, "LDA": -49.6, "HSE06": -25.2}, {"member": "n = 1 in 8 formula units, Ti₇SrO₁₄F₂", "note": "The α-PbO₂-type cell ends in a different form in each functional, so their values are for different structures, in which some distances differ by about 1.4 Å or more, even at one volume. From one start the LDA relaxed the α-PbO₂-type cell into another structure, 37 meV per formula unit lower. The α-PbO₂-type cell is partly rebuilt, since in r²SCAN+rVV10 its framework has 6 bonds that the ideal phase lacks. The α-PbO₂-type cell is partly rebuilt, since in PBEsol its framework has 3 bonds that the ideal phase lacks. The α-PbO₂-type cell is partly rebuilt, since in the LDA its framework has 2 bonds that the ideal phase lacks. The functionals end in different forms of the α-PbO₂-type cell, whose framework's bonds number 53 in r²SCAN+rVV10, 47 in PBEsol and 50 in the LDA. HSE06's energy for the α-PbO₂-type cell isn't for the form that r²SCAN+rVV10 kept, but for another of that functional's relaxed forms, which HSE06 puts 38 meV per formula unit lower. ", "r²SCAN+rVV10": -41.9, "PBEsol": -1.6, "HSE06": 14.7}]}]}